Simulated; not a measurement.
{"formula": "La2WO6", "space_group": "P2_12_12_1", "property": "dielectric response", "method": {"name": "r²SCAN perturbation theory, at 0 K", "program": "dft", "known_error": "In our tests against measurements, in r²SCAN, electronic permittivities under 5, in transition metals' compounds, were typically 10% off (4 crystals), and static ones from 20 to 40 were 16% off (20, mostly measured at room temperature)."}, "notes": ["The indices and the reflectance, at normal incidence, hold well below the gap and above the vibrations, and the polarisability is by Clausius and Mossotti's relation. A single permittivity is a mean over directions, and the single index and the reflectance follow from the mean electronic permittivity. The principal indices are listed lowest first, and the birefringence is their spread.", "Tensors have x along a and y in the plane of a and b, and a Born tensor is that of the atom at its site's listed position, with a row for each direction of the field. An element's sites are numbered in the structure's order.", "The listed frequencies are harmonic, at Γ and transverse, with each degenerate set given once. Stability away from Γ wasn't calculated.", "The static permittivity is for a cell that keeps its shape, so it leaves out any part from a piezoelectric strain.", "The values leave out spin–orbit coupling.", "The remaining notes are on the crystal's structure and ground state.", "A crystal with this formula and space group has been made, but this one began from another, predicted structure, and needn't have the same arrangement of atoms.", "In a wide-gap oxide of Ti, V, Nb, Ta, Mo or W, the gap in r²SCAN is typically 0 to 15% below the measured edge of absorption, by our tests."], "structure": {"cell": {"a": 5.473, "b": 9.418, "c": 10.378}, "sites": [["La", "4a", 0.0276, 0.1051, 0.4583], ["La", "4a", 0.0241, 0.2202, 0.8657], ["W", "4a", 0.0413, 0.4963, 0.3555], ["O", "4a", 0.0647, 0.8527, 0.0211], ["O", "4a", 0.1727, 0.9513, 0.2771], ["O", "4a", 0.1803, 0.6343, 0.2455], ["O", "4a", 0.2041, 0.6359, 0.8245], ["O", "4a", 0.2151, 0.1099, 0.0606], ["O", "4a", 0.2526, 0.5884, 0.4897]], "relaxed_in": "r²SCAN", "starting_structure": "a calculated one from the Alexandria database"}, "values": {"static_permittivity": 21.8, "electronic_permittivity": 4.41, "ionic_permittivity": 17.4, "refractive_index": 2.1, "principal_refractive_indices": [2.085, 2.093, 2.118], "birefringence": 0.033, "reflectance_below_the_gap": 0.126, "electronic_polarisability_Å3_per_formula_unit": 17.0, "static_permittivity_tensor": [[23.8, 0, 0], [0, 21.9, 0], [0, 0, 19.7]], "electronic_permittivity_tensor": [[4.49, 0, 0], [0, 4.35, 0], [0, 0, 4.38]], "born_charges_e": [{"site": "La1", "mean": 4.19, "tensor": [[4.18, 0.2, 0.12], [0.15, 4.11, -0.03], [0.39, -0.19, 4.29]]}, {"site": "La2", "mean": 4.52, "tensor": [[4.74, 0.05, -0.18], [0.29, 4.6, 0.16], [-0.29, 0.26, 4.22]]}, {"site": "W", "mean": 7.02, "tensor": [[7.21, -0.02, -0.38], [-0.04, 6.76, -0.34], [-0.06, -0.05, 7.1]]}, {"site": "O1", "mean": -2.76, "tensor": [[-2.61, 0.25, 1.04], [0.21, -3.49, -1.0], [0.92, -0.89, -2.17]]}, {"site": "O2", "mean": -2.52, "tensor": [[-2.52, 0.81, -1.24], [0.88, -1.71, 0.38], [-1.4, 0.36, -3.35]]}, {"site": "O3", "mean": -2.51, "tensor": [[-1.95, -0.97, -0.06], [-1.1, -2.58, 0.75], [-0.06, 0.74, -3.0]]}, {"site": "O4", "mean": -2.58, "tensor": [[-3.11, 1.33, -0.6], [1.28, -2.42, 0.47], [-0.43, 0.56, -2.23]]}, {"site": "O5", "mean": -2.68, "tensor": [[-3.15, -1.01, 0.51], [-1.08, -2.68, 0.51], [0.44, 0.57, -2.21]]}, {"site": "O6", "mean": -2.69, "tensor": [[-2.79, -0.21, -0.53], [-0.02, -2.61, -0.5], [-0.51, -0.45, -2.66]]}], "infrared_active_frequencies_cm-1": [63, 73, 74, 87, 92, 92, 93, 99, 107, 110, 117, 119, 126, 133, 137, 139, 149, 154, 157, 160, 162, 167, 168, 169, 174, 181, 196, 202, 211, 226, 231, 232, 239, 264, 268, 270, 275, 275, 278, 293, 300, 301, 320, 323, 331, 341, 345, 370, 389, 403, 416, 418, 443, 450, 477, 478, 483, 486, 509, 511, 530, 531, 538, 550, 551, 557, 584, 590, 594, 606, 615, 645, 665, 686, 706, 804, 811, 817], "permittivity_that_each_adds": [0.17, 0.0, 0.04, 0.65, 0.48, 0.03, 0.01, 0.74, 0.01, 0.35, 0.01, 0.73, 0.69, 0.06, 0.31, 0.08, 0.88, 0.08, 0.37, 0.03, 0.47, 0.7, 0.01, 1.23, 0.27, 0.08, 0.28, 0.06, 0.15, 0.0, 0.01, 0.07, 0.02, 0.04, 0.0, 0.06, 0.18, 0.12, 0.93, 0.09, 0.0, 0.22, 0.91, 1.46, 1.2, 0.23, 0.51, 0.0, 0.06, 0.7, 0.18, 0.21, 0.02, 0.23, 0.03, 0.02, 0.05, 0.0, 0.01, 0.0, 0.23, 0.08, 0.02, 0.02, 0.02, 0.01, 0.06, 0.01, 0.21, 0.06, 0.06, 0.0, 0.05, 0.01, 0.01, 0.02, 0.0, 0.0], "other_optical_frequencies_cm-1": [55, 70, 85, 97, 103, 121, 132, 146, 155, 184, 211, 225, 265, 272, 312, 328, 340, 364, 434, 471, 478, 518, 554, 563, 600, 640, 806], "highest_polar_longitudinal_frequency_cm-1": 819}, "ground_state": {"method": "r²SCAN", "program": "dft", "energy_above_hull_meV_per_atom": 0, "magnetic_order": "none"}, "notes_on_the_results": {"notes": ["Of the 17.4 that the ions add to the mean permittivity, 1.46 comes from the vibration at 323 cm⁻¹ (kinetic energy 90% O). The lowest vibration that adds 0.1 or more is at 63 cm⁻¹ (63% La and 28% W), and adds 0.17. The polar vibrations' mean frequency, weighted by what each adds and taken over inverse squares, is 162 cm⁻¹.", "The lowest optical vibration's kinetic energy is 43% La, 38% W and 18% O, and the highest one's 98% O."]}, "run_times": {"this_property": ["r²SCAN DFPT Γ-point phonons, permittivity and Born charges with their ground state (36 atoms, 24 k-points, further k-points of its own for the field's response): 2.5 min on 16 vCPUs (AMD EPYC)."]}}